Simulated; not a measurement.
{"formula": "LaPt4In", "space_group": "F-43m", "property": "phonon-limited electrical resistivity", "method": {"name": "Harmonic phonons and their coupling to the electrons by linear response in PBEsol, with spin–orbit coupling, and then the Boltzmann equation, whose result our own script scales to the converged plasma energy", "program": "dft", "known_error": "In our tests on 16 heavy metals it gave 0.6 to 1.3 times the measured resistivities, and typically 0.85 times."}, "notes": ["The mesh of phonons stands for a supercell 13 Å wide. The electrons' smearing of 0.4 eV, with which the phonons were calculated, can hide a weak charge-density wave. For the sums over the Fermi surface, the phonons and their coupling were interpolated onto a much denser mesh.", "The wire is a square one along an edge of the cubic cell, whose walls scatter every electron diffusely. Wires in other directions may differ: in our two tests on cubic metals, they gave up to 7% more in NiAl, and about twice as much in ReO₃.", "In our tests on 19 superconductors, which were without spin–orbit coupling, λ in PBEsol missed the value inferred from experiment by a factor of 1.4 on average.", "It's in PBEsol since the DFT code's linear response in r²SCAN doesn't take spin–orbit coupling."], "caution": "Some of these results are doubtful; see the notes after them.", "values": {"resistivity_300K_microohm_cm": 88, "resistivity_rise_300K_percent_per_K": 0.34, "resistivity_77K_microohm_cm": 20, "resistivity_of_8nm_wire_along_best_of_three_axes_300K_microohm_cm": 110, "current_weighted_mean_free_path_300K_nm": 3.0, "drude_lifetime_300K_fs": 6.6, "electronic_thermal_conductivity_by_wiedemann_franz_300K_W_per_m_K": 8.4, "plasma_energy_eV": 2.9, "root_mean_square_fermi_speed_1e6_m_per_s": 0.36, "states_of_both_spins_at_fermi_level_per_eV_per_atom": 0.46, "electron_phonon_coupling_lambda": 0.73, "transport_electron_phonon_coupling": 0.72, "phonon_energy_below_which_half_of_the_transport_coupling_lies_meV": 5.7, "phonon_energy_below_which_half_of_the_resistivity_at_77K_lies_meV": 5.4}, "structure": {"cell": {"a": 7.698}, "sites": [["La", "4a", 0, 0, 0], ["Pt", "16e", 0.6242, 0.6242, 0.6242], ["In", "4c", 0.25, 0.25, 0.25]], "relaxed_in": "r²SCAN", "starting_structure": "a calculated one from the Materials Project"}, "ground_state": {"method": "r²SCAN", "program": "dft", "energy_above_hull_meV_per_atom": 0, "magnetic_order": "none"}, "notes_on_the_results": {"notes": ["A separate calculation in r²SCAN, without spin–orbit coupling, found an imaginary harmonic phonon, of 1.2i meV. That instability is slight enough to be an error of the meshes or the functional, but it makes these values less sure.", "The values aren't for the structure given, but for the one to which it relaxes again in PBEsol without spin–orbit coupling, where its volume is 2.3% smaller.", "In μΩ cm, the resistivity is 1207 times the transport coupling, λ_tr, over the square of the plasma energy in eV, times 0.99 for how fully 300 K excites the phonons, and times 0.87 for the rest: the current favours the states that scatter least, and the bands change within kT of the Fermi level. The rise with temperature and the value at 77 K are by Ziman's formula, which at 77 K lay 10 to 80% above the full Boltzmann equation in our tests.", "The mean free path isn't scaled to the converged plasma energy, and its convergence with the mesh for the Fermi surface wasn't checked. With an eighth of the points on the mesh for the Fermi surface, the resistivity comes out 3% higher, and the wire's differs by under 1%. The density of states on the mesh for the Fermi surface is 8% above the converged one, so λ is probably about as much too high. The figure that is given for the states at the Fermi level is the converged one, and not the mesh's. There were 2 runs, in which the phonons' mesh, the k-points and the Fermi surface's mesh stood for supercells of the following widths. At 13, 40 and 106 Å, the Fermi surface wasn't well resolved, and λ was 0.80. The run at 13, 40 and 159 Å gave this result. The phonons' own mesh wasn't refined. At q = (0.5, 0.5, 0.5) in the reciprocal axes of the cell that is given, where a distortion would double the primitive cell, the phonons are merely interpolated, so an instability there could be missed."]}, "run_times": {"this_property": ["PBEsol single point, 2 runs (6 atoms): 4 s (5×5×5 k-mesh) and 11 s (9×9×9 k-mesh) on 4 vCPUs (AMD EPYC).", "PBEsol relaxation (6 atoms, 7×7×7 k-mesh, 5 steps): 14 s on 4 vCPUs (AMD EPYC).", "PBEsol+SOC DFPT electron–phonon coupling with its ground state, Boltzmann resistivity and Eliashberg equations, 2 runs (6 atoms, 432 k-points, 16-point q-mesh): 2.9 h (8,192-point fine k- and q-mesh) and 3.6 h (27,648-point fine k- and q-mesh) on 60 vCPUs (Intel Xeon).", "Together these used 388 vCPU-hours."]}}